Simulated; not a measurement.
{"subject": "Diffusion of one Ti adatom on W(110), with half a layer of O in threefold hollows (2×1)", "series": ["Adatoms on W(110), with half a layer of O in threefold hollows (2×1), in which the adatom changes"], "substrate": "The cell has W₆₄O₈ and one adatom, in 10.95 × 10.95 Å at 109°, and is 23.4 Å high. The slab was cut from the bulk crystal, with 4 atomic layers. The lowest 2 are held at the bulk's places. Its lattice constants are r²SCAN+rVV10's. The clean slab was relaxed in each semilocal method, also from one random shake, which found nothing lower by over 0.02 eV.", "method": {"r²SCAN+rVV10": "Plane-wave PAW in the DFT code, with a cutoff of 570 eV (the middle of a smooth one), 3 × 3 k-points centred on Γ, Gaussian smearing of 0.15 eV extrapolated to zero, and a dipole correction. Spin is collinear, with a free moment. Each site and saddle is converged to 0.03 eV/Å on DFT's own forces, and each saddle's DFT curvature along its path is negative or nearly zero, unless a doubt says otherwise. Forces had an SCF tolerance of 1e-6 eV an atom, which is looser than the default. Each energy had the default, and the program's search for lower electronic states.", "rev-vdW-DF2": "Converged in the same way in the same cell, with a cutoff of 510 eV. Its points began at r²SCAN+rVV10's, and it had no search of its own for other sites or paths.", "RPBE": "Converged in the same way in the same cell, with a cutoff of 510 eV. Its points began at r²SCAN+rVV10's, and it had no search of its own for other sites or paths.", "search": "The learned potential PET-MAD-S v1.6.0, corrected to this case's 51 r²SCAN+rVV10 points, proposed the structures. From 17 unlike places it found 6 sites and traced 9 paths between sites. Exchange with the surface's atoms isn't covered. Every energy here is DFT's, but which sites a saddle joins, and the stability of each point in other directions, rest on that corrected potential.", "left_out": "The energies have no zero-point or thermal part, and no spin–orbit coupling. The cell is neutral, and the surface has no defects but those named."}, "known_errors": ["Against 87 measured barriers on flat faces, mostly of metals, r²SCAN+rVV10's median error is 26% (0.08 eV), more often too high than too low, which misses our mark of 20%. Between cases that share an adatom or a substrate and differ by over 0.1 eV, it has the right order in 169 of 186 pairs, with a mean error of 47% of the mean difference. The measurements have errors too, and those of different laboratories sometimes differ severalfold. Only 9 of them aren't on metals (Ge(001), Si(001), TiO2(110), graphene), and there the median error is 31% (0.09 eV), or 26% in PBEsol.", "Against 26 measured adsorption energies of metal atoms, nearly all on metals, r²SCAN+rVV10's median error is 26% (0.53 eV; always guessing the measured median gives 15%), and it binds too strongly in 21. That misses our mark of 10%.", "A harder search from other starts, begun on another potential, was made for 19 random cases of this sort (4 slower ones, on the less symmetric faces above all, had not ended, and may do worse). It changed 1 of 18 barriers by over 0.03 eV (+0.12 eV), and 3 more had a value in only one of the searches. Rearranged structures are only met by chance, and it met one over 0.1 eV below the usual search's lowest in 4 of those cases. In one its lowest site was 0.1 eV (3%) lower.", "Thicker or wider slabs of this sort weren't tried with an adatom."], "meanings": "An adsorption energy is from the clean slab and the free atom, and is negative where the atom binds. A barrier for hopping is the highest saddle on the lowest route that was found from the adatom's lowest site to a copy of it, less that site's energy. A structure counts as rearranged, and not as a site, if an atom of the slab has left its place, or if the adatom lies over 2 Å below where it would touch the slab from above (by covalent radii).", "doubts": ["Some of these results are doubtful; see the notes after them."], "energies_eV": {"barrier for hopping, in the easiest direction": {"r²SCAN+rVV10": 0.726, "rev-vdW-DF2": 0.709, "RPBE": 0.739}, "barrier for hopping, in any other direction": {"r²SCAN+rVV10": 1.158, "rev-vdW-DF2": 1.233, "RPBE": 1.323}, "adsorption energy": {"r²SCAN+rVV10": -4.933, "rev-vdW-DF2": -5.473, "RPBE": -4.927}, "adsorption energy in the rearranged structure": {"r²SCAN+rVV10": -5.073}}, "agreement_between_methods": ["The barrier for hopping spans 0.030 eV among these 3 methods, or 4% of their mean size.", "The adsorption energy spans 0.546 eV among these 3 methods, or 11% of their mean size.", "They agree on the sign of each energy that more than one of them gives."], "rates_per_second": {"about": "At 25, 100, 250 and 400 °C, for crossing one copy of that saddle from the site that its barrier counts from, by transition-state theory with no tunnelling or recrossing. Every method takes r²SCAN+rVV10's prefactors, which treat the adatom alone, on a held slab, as a quantum harmonic oscillator. The prefactors haven't been checked against measurements, and an error of 0.1 eV in a barrier changes a rate 49-fold at 25 °C and 5.6-fold at 400 °C.", "hopping, in the easiest direction": {"prefactor": "1.4e13, 1.3e13, 1.3e13, 1.2e13 (from vibrations of 7.9, 10.2 and 10.6 THz at the site, and 7.3 and 9.6 THz across the saddle)", "r²SCAN+rVV10": "7.5e0, 2.1e3, 1.3e6, 4.6e7", "rev-vdW-DF2": "1.4e1, 3.5e3, 1.9e6, 6.1e7", "RPBE": "4.5e0, 1.4e3, 9.7e5, 3.7e7", "fastest_over_slowest": "3.2, 2.5, 1.9, 1.7"}, "hopping, in any other direction": {"prefactor": "4.0e13, 3.7e13, 3.4e13, 3.3e13 (from vibrations of 7.9, 10.2 and 10.6 THz at the site, and 3.9 and 6.9 THz across the saddle)", "r²SCAN+rVV10": "1.1e-6, 8.4e-3, 2.4e2, 7.1e4", "rev-vdW-DF2": "5.7e-8, 8.2e-4, 4.5e1, 2.0e4", "RPBE": "1.7e-9, 5.0e-5, 6.2e0, 4.1e3", "fastest_over_slowest": "6.2e2, 1.7e2, 39, 17"}}, "routes_in_r²SCAN+rVV10": {"barrier for hopping, in the easiest direction": "On the corrected potential the route has 2 moves, of 1.4 and 1.3 Å, and advances by (0.9, -2.6) Å.", "barrier for hopping, in any other direction": "On the corrected potential the route has 3 moves, of 0.9, 2.1 and 2.8 Å, and advances by (-5.5, 0.0) Å."}, "sites_and_saddles_in_r²SCAN+rVV10": {"lowest site": {"nearest_neighbours_A": "1 O at 1.81, 1 O at 1.84, 1 W at 2.54, 1 W at 2.75, 1 W at 2.97", "height_over_the_clean_slab's_outermost_atom_A": 0.86, "most_displaced_atom_of_the_slab": "O, by 1.23 Å, with its neighbours 1 Ti at 1.81, 1 W at 2.06 Å", "adatom's_Bader_charge_e": 1.49, "adatom's_Hirshfeld_moment_muB": 0.0, "change_in_the_work_function_eV": -0.9, "atoms_around_the_adatom_A": "Ti 0.00 0.00 0.00; O 1.79 0.08 -0.27; O -0.35 1.76 -0.40; W -0.70 -1.13 -2.17; W 1.23 1.47 -1.98; W -1.56 1.50 -2.04; W 2.15 -1.10 -1.91; O 1.75 -2.83 -0.79; W -3.32 -1.17 -2.00; W 0.27 -3.59 -2.02"}, "saddle of the hop in the easiest direction": {"energy_over_the_lowest_site_eV": 0.726, "nearest_neighbours_A": "1 O at 1.80, 1 W at 2.39", "height_over_the_clean_slab's_outermost_atom_A": 0.87, "most_displaced_atom_of_the_slab": "O, by 1.11 Å, with its neighbours 1 Ti at 1.80, 1 W at 2.14, 1 W at 2.17 Å", "adatom's_Bader_charge_e": 1.27, "adatom's_Hirshfeld_moment_muB": 0.42, "cell's_moment_muB": 0.5, "change_in_the_work_function_eV": -0.9, "adatom's_rough_share_of_the_motion_along_the_path": 0.92, "atoms_around_the_adatom_A": "Ti 0.00 0.00 0.00; O 1.62 0.74 -0.29; W -0.75 -0.52 -2.21; O 1.70 -2.19 -0.77; W 2.16 -0.50 -1.95; W 1.24 2.02 -2.01; O -0.12 3.01 -0.82; W -1.55 2.08 -2.01; W 0.23 -2.98 -2.01; W -3.36 -0.57 -2.02"}, "saddle of the hop in another direction": {"energy_over_the_lowest_site_eV": 1.158, "nearest_neighbours_A": "1 W at 2.53, 1 W at 2.66, 1 O at 2.71, 1 W at 2.81", "height_over_the_clean_slab's_outermost_atom_A": 0.86, "most_displaced_atom_of_the_slab": "O, by 0.09 Å", "adatom's_Bader_charge_e": 1.02, "adatom's_Hirshfeld_moment_muB": 1.41, "cell's_moment_muB": 1.48, "change_in_the_work_function_eV": -1.0, "adatom's_rough_share_of_the_motion_along_the_path": 0.88, "atoms_around_the_adatom_A": "Ti 0.00 0.00 0.00; W 0.23 1.39 -2.11; W 1.14 -1.26 -2.04; O 2.57 -0.40 -0.77; W -1.47 -1.35 -1.98; O 1.73 2.17 -0.80; O -2.87 -0.42 -0.79; W -2.38 1.24 -1.98; O -1.99 -3.04 -0.85; W 3.07 1.24 -2.00"}, "other site 1": {"energy_over_the_lowest_site_eV": 0.028, "nearest_neighbours_A": "1 O at 1.83, 1 O at 1.95, 1 W at 2.50, 1 W at 2.63", "height_over_the_clean_slab's_outermost_atom_A": 0.85, "most_displaced_atom_of_the_slab": "O, by 1.09 Å, with its neighbours 1 Ti at 1.83, 1 W at 2.14, 1 W at 2.15 Å", "adatom's_Bader_charge_e": 1.39, "adatom's_Hirshfeld_moment_muB": 0.0, "change_in_the_work_function_eV": -0.92, "atoms_around_the_adatom_A": "Ti 0.00 0.00 0.00; O 1.12 1.42 -0.31; O 1.15 -1.44 -0.64; W -1.26 0.21 -2.15; W 1.68 0.25 -2.01; W -0.30 -2.28 -2.03; W 0.73 2.73 -1.97; O -0.67 3.72 -0.83; W 2.55 -2.37 -1.95; W -2.06 2.78 -2.01"}, "rearranged structure": {"energy_over_the_lowest_site_eV": -0.14, "nearest_neighbours_A": "1 O at 1.76, 1 O at 1.98, 1 W at 2.68, 1 W at 2.74, 1 W at 2.77", "height_over_the_clean_slab's_outermost_atom_A": 0.96, "most_displaced_atom_of_the_slab": "O, by 1.65 Å, with its neighbours 1 Ti at 1.76, 1 W at 1.98 Å", "adatom's_Bader_charge_e": 1.4, "adatom's_Hirshfeld_moment_muB": 0.0, "change_in_the_work_function_eV": -0.88, "atoms_around_the_adatom_A": "Ti 0.00 0.00 0.00; O -0.33 -1.73 -0.11; O -0.02 1.80 -0.82; W 1.30 0.86 -2.18; W -0.72 -1.67 -2.05; W -1.54 0.88 -2.13; W 2.15 -1.70 -2.07; O 1.67 -3.38 -0.96; W 0.34 3.42 -2.12"}}, "clean_surface": {"work_function_eV": {"r²SCAN+rVV10": 5.13, "rev-vdW-DF2": 5.33, "RPBE": 5.0}, "top_layer's_d_band_centre_from_the_Fermi_level_eV": {"r²SCAN+rVV10": {"W": -0.15}}}, "free_atom": {"moment_muB": {"r²SCAN+rVV10": 4.0, "rev-vdW-DF2": 3.5, "RPBE": 3.7}, "note": "Each is that method's lowest state, while the real atom has 2 unpaired electrons (by ASE's table)."}, "notes_on_the_results": {"doubts": ["The search met a structure in which the atom has gone beneath the surface, or displaced or reacted with its atoms, and which is 0.14 eV lower in r²SCAN+rVV10. So any barriers are those of a metastable adatom, and the barrier to that structure, which wasn't calculated, may be lower."]}, "run_times": ["r²SCAN+rVV10 relaxation of a clean slab (72 atoms): 1,171 s on 16 vCPUs (AMD EPYC).", "search for sites and paths on the learned potential PET-MAD-S v1.6.0 (73 atoms): 243 s on 8 vCPUs (Intel Xeon).", "r²SCAN+rVV10 single points that steer the search in the DFT code, 13 runs (73 atoms): 20 to 35 s each on one H100.", "search for sites and paths on the learned potential PET-MAD-S v1.6.0, corrected to the DFT points so far, 4 runs (73 atoms): 192 to 607 s each on 8 vCPUs (AMD EPYC, Intel Xeon).", "r²SCAN+rVV10 points that settle a minimum, and its search for lower states, in the DFT code, 3 runs (73 atoms): 62 to 78 s each on one H100.", "r²SCAN+rVV10 points that settle a saddle, and its search for lower states, in the DFT code, 4 runs (73 atoms): 60 to 77 s each on one H100.", "r²SCAN+rVV10 single point of a clean slab, with the search for lower states, in the DFT code (72 atoms): 992 s on 16 vCPUs (AMD EPYC).", "r²SCAN+rVV10 states of a free atom in the DFT code (1 atoms): 54 s on 8 vCPUs (AMD EPYC).", "r²SCAN+rVV10 single points for the adatom's vibrations in the DFT code, 3 runs (73 atoms): 39 to 60 s each on one H100.", "rev-vdW-DF2 relaxation of a clean slab, 2 runs (72 atoms): 103 to 569 s each on 16 vCPUs (AMD EPYC, Intel Xeon).", "rev-vdW-DF2 single point of a clean slab, with the search for lower states, in the DFT code (72 atoms): 304 s on 16 vCPUs (AMD EPYC).", "rev-vdW-DF2 states of a free atom in the DFT code (1 atoms): 124 s on 8 vCPUs (AMD EPYC).", "rev-vdW-DF2 points that settle a minimum, and its search for lower states, in the DFT code, 2 runs (73 atoms): 38 to 42 s each on one H100.", "rev-vdW-DF2 points that settle a saddle, and its search for lower states, in the DFT code, 4 runs (73 atoms): 51 to 79 s each on one H100.", "RPBE relaxation of a clean slab, 2 runs (72 atoms): 90 to 520 s each on 16 vCPUs (AMD EPYC, Intel Xeon).", "RPBE single point of a clean slab, with the search for lower states, in the DFT code (72 atoms): 565 s on 16 vCPUs (AMD EPYC).", "RPBE states of a free atom in the DFT code (1 atoms): 61 s on 8 vCPUs (AMD EPYC).", "RPBE points that settle a minimum, and its search for lower states, in the DFT code, 2 runs (73 atoms): 39 to 42 s each on one H100.", "RPBE points that settle a saddle, and its search for lower states, in the DFT code, 4 runs (73 atoms): 43 to 65 s each on one H100."]}